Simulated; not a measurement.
{"formula": "Ba3Ag2Al7", "space_group": "R-3m", "property": "Bader charges", "method": {"name": "r²SCAN, with Bader's analysis of the density", "program": "our DFT code", "known_error": "In our tests on over 100 crystals, our DFT code's and VASP's mean charges of an element differed by 0.01 e in the median, and by about 0.3 e at most, in perchlorates, where our DFT code's match a calculation with all the electrons."}, "notes": ["Sites are numbered by element in the order of the structure's list, and are given only where an element's atoms differ by 0.05 e or more.", "A Bader charge is not an oxidation state: in a salt it's usually smaller, and in an alloy it also counts how the atoms share the space.", "Our own script averages the atoms' charges, and gives any maximum of the density on a bond between two like atoms of a non-metal or metalloid to those atoms.", "Electrons between the atoms, as in an electride, count as an atom's unless the density has a maximum there."], "values": {"mean_charges_e": {"Ba": 1.06, "Ag": -1.16, "Al": -0.12}, "charges_of_unlike_sites_e": {"Ba1": 1.18, "Ba2": 0.99, "Al1": -0.43, "Al2": -0.07}, "mean_basin_volumes_Å3": {"Ba": 26.2, "Ag": 25.4, "Al": 22.1}}, "structure": {"cell": {"a": 5.933, "c": 27.997}, "sites": [["Ba", "3a", 0, 0, 0], ["Ba", "6c", 0, 0, 0.1438], ["Ag", "6c", 0, 0, 0.3364], ["Al", "3b", 0, 0, 0.5], ["Al", "18h", 0.1636, 0.8364, 0.2551]], "relaxed_in": "r²SCAN", "starting_structure": "a calculated one from the Alexandria database"}, "ground_state": {"method": "r²SCAN", "program": "our DFT code", "energy_above_hull_meV_per_atom": 60, "magnetic_order": "none"}, "run_times": {"this_property": ["Our DFT code, r²SCAN single point with Bader charges (12 atoms, 338 k-points): 27 s on 4 vCPUs (AMD EPYC)."]}}